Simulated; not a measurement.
{"formula": "ZrRh2In2", "space_group": "P-3m1", "property": "optical response and colour of a metal", "method": {"name": "r²SCAN", "program": "dft", "known_error": "In our tests on 21 metals, its reflectance near 633 nm missed the measured one by 4 percentage points in the median, but by 19 to 28 in copper, TiN and AuAl₂, and in an earlier test by 38 in VN."}, "notes": ["The spectrum is that of independent particles, without local fields or spin–orbit coupling. The free electrons' damping isn't calculated, but taken as 0.1 eV. The transitions between bands are smeared by 0.1 eV, and their lifetimes, which would smooth peaks and dips, are left out.", "A reflectance is a flat surface's at normal incidence, and the colour is that of its mirror reflection in daylight. They and ε are means over polarisations. The film is free-standing and has that mean ε, and the sunlight is AM1.5G. The sphere is far smaller than the wavelength, and a value for a range is a mean over photon energy. The dip is the lowest clear local minimum from 390 to 750 nm, and its place is only rough.", "The lowest plasmon is taken as the first energy at which ε₁ rises through zero with an ε₂ under 2, or under 5 if that zero is sharp. The strongest peak of energy loss can lie far higher. Over 8 eV ε₁ often grazes zero, so the plasmon can be many eV wide, and another zero could have counted. Its energy hasn't been tested against measurement."], "values": {"unscreened_plasma_energy_of_free_electrons_eV": 4.8, "least_unscreened_plasma_energy_over_polarisations_eV": 4.51, "polarisation_of_plasmon_and_onset": "along c", "lowest_plasmon_eV": 13.06, "interband_onset_eV": null, "reflectance_percent": {"450 nm": 49, "550 nm": 45, "633 nm": 49, "650 nm": 50}, "permittivity_at_633_nm": {"ε1": 1.2, "ε2": 16}, "dip_in_reflectance": {"wavelength_nm": 410, "reflectance_percent": 44}, "interband_ε2": {"0.5 eV": 42, "0.75 eV": 29, "1 eV": 19, "1.25 eV": 18, "1.5 eV": 16, "2 eV": 15, "3 eV": 13, "5 eV": 9.8}, "colour_CIELAB": {"L*": 74, "a*": 2, "b*": -2, "C*": 3}, "sunlight_absorbed_by_an_opaque_piece_percent": 45, "daylight_through_a_10_nm_film_percent": 28, "width_of_hyperbolic_range_eV": 0.0, "absorption_of_a_small_sphere_in_water_um2_per_um3": {"400 to 700 nm": 15, "700 to 1350 nm": 7.1}, "mean_interband_ε2_from_800_to_2500_nm": 23}, "structure": {"cell": {"a": 4.503, "c": 5.548}, "sites": [["Zr", "1a", 0, 0, 0], ["Rh", "2d", "1/3", "2/3", 0.1523], ["In", "2d", "1/3", "2/3", 0.6446]], "relaxed_in": "r²SCAN", "starting_structure": "a calculated one from the Alexandria database"}, "ground_state": {"method": "r²SCAN", "program": "dft", "energy_above_hull_meV_per_atom": 74, "magnetic_order": "none"}, "notes_on_the_results": {"notes": ["The free electrons' plasma energy is 4.80 eV (4.5 across c and 5.3 along c). The plasmon is given for light polarised along c, where the crystal conducts best. That polarisation's ε₁ first rises through zero at 1.44 eV, but with an ε₂ of 10 that is too damped to count as a plasmon. The lowest zero that is sharp, or has little loss, is the plasmon at 13.06 eV.", "For light polarised along c, the ε₂ of the transitions between bands is already over 1 at 0.3 eV, the lowest energy that is looked at, so no onset is given. A clear window, in which it stays under 1 just above the plasmon, is looked for only where the plasmon lies under 5 eV.", "At 633 nm, by axis, ε is −0.42 + 16i across c and 4.6 + 15i along c. Depending on the polarisation, it reflects 51% across c and 45% along c, a contrast of 6 points.", "Between 0.5 and 5 eV, a small sphere of it in water absorbs with its most prominent peak at 1.40 eV, where its cross-section for each volume is 9.9 μm² per μm³ and ε is −2.3 + 9.9i for the polarisation that absorbs most. By 5 eV that cross-section has risen further, to 59. The sphere's plasmon needs ε₁ near −3.5 and a small ε₂.", "From 3.33 eV to 4.41 eV, ε₁ is negative for one polarisation and positive for another, and that is the widest of several such stretches. But to count as hyperbolic it has to be larger in size than ε₂ in both, and no such range is 0.05 eV wide. Within that stretch it comes nearest at 3.56 eV, where ε is 2.4 + 15i across c and −2.0 + 12i along c."]}, "run_times": {"this_property": ["r²SCAN single point with independent-particle optics (5 atoms, 800 k-points, 81 bands, k·p interpolation between the k-points): 98 s on 4 vCPUs (Intel Xeon)."]}}